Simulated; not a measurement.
{"formula": "RbKAgCl3", "space_group": "P2_1/m", "property": "refractive index and optical absorption", "method": {"name": "r²SCAN+rVV10 by independent particles, moved to HSE06's gap, without excitons, local fields, phonons or spin–orbit coupling", "program": "dft", "known_error": "In our tests on 54 crystals with direct gaps over 1.2 eV, it missed the refractive index measured below the gap by 3% on average, while Abbe numbers were about a quarter too high, and absorption near the edge was often only half the measured."}, "notes": ["The onsets rest on HSE06's gap, which is too narrow in such halides, and leave out excitons, which lower a real edge and so take back part of that error. In our tests on five, that gap lay from 1.5 eV under the measured edge of absorption to 0.3 above it.", "The remaining notes are on the crystal's structure and ground state.", "r²SCAN+rVV10 puts Cu's and Ag's filled d levels too high, so such a compound's gap is typically 1 to 2 eV too narrow, and can close."], "values": {"refractive_index_at_long_wavelengths": 1.63, "electronic_permittivity": 2.65, "refractive_index_at_589_nm": 1.65, "refractive_index_at_589_nm_by_polarisation": {"at 45° from c": 1.64, "at 33° from a": 1.65, "along b": 1.66}, "birefringence_at_long_wavelengths": 0.017, "birefringence_at_589_nm": 0.02, "abbe_number": 37, "onset_of_direct_absorption_at_1_per_μm_eV": 4.15, "onset_above_band_gap_eV": 0.04, "onset_of_direct_absorption_at_10_per_μm_eV": 6.43, "direct_absorption_at_589_nm_per_μm": 0, "efficiency_of_an_ideal_solar_cell_0.5_μm_thick_by_direct_absorption_percent": 0.0}, "structure": {"cell": {"a": 9.231, "b": 4.307, "c": 9.567, "beta": 102.41}, "sites": [["Rb", "2e", 0.1857, 0.25, 0.2131], ["K", "2e", 0.6541, 0.25, 0.1576], ["Ag", "2e", 0.0898, 0.25, 0.587], ["Cl", "2e", 0.0985, 0.25, 0.8529], ["Cl", "2e", 0.5738, 0.25, 0.832], ["Cl", "2e", 0.7913, 0.25, 0.4958]], "relaxed_in": "r²SCAN+rVV10", "starting_structure": "a calculated one from the Alexandria database"}, "ground_state": {"method": "r²SCAN+rVV10", "program": "dft", "energy_above_hull_meV_per_atom": 47, "magnetic_order": "none"}, "notes_on_the_results": {"notes": ["Every transition is moved up by 1.04 eV, which makes the least direct gap 4.11 eV, as in HSE06. That is also its band gap.", "The transition across r²SCAN+rVV10's least direct gap, at Γ, is weak: its Kane energy 2|p|²/m is 0.58 eV, as a mean over polarisations. The first transition at that point whose mean Kane energy is 1 eV or more lies 2.46 eV higher.", "Some polarisation reaches 1 per μm at 4.11 eV, and at 4.37 eV all of them do, a spread of 0.25 eV. The first polarisation lies along b and the last at 22° from c, 90° apart.", "Up to 11 eV, the mean ε₂, smoothed by 0.1 eV, has peaks of 0.53 at 4.5 eV and 3.3 at 9.5 eV."]}, "run_times": {"this_property": ["HSE06 single point with band energies (12 atoms, 18 k-points, bands at 6 k-points): 14 s on 16 vCPUs (Intel Xeon).", "r²SCAN+rVV10 single point with independent-particle optics (12 atoms, 48 k-points, 123 bands, k·p interpolation between the k-points): 64 s on 4 vCPUs (Intel Xeon).", "r²SCAN+rVV10 single point with independent-particle optics (12 atoms, 48 k-points, 1 k-point for the optics, 28 empty bands): 37 s on 4 vCPUs (Intel Xeon).", "Together these used 10 vCPU-minutes."]}}